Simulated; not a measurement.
{"formula": "Y2Pt3AgGa4", "space_group": "P-4m2", "property": "electric field gradients and quadrupole couplings", "method": {"name": "r²SCAN", "program": "dft", "known_error": "These runs use's own PAW data, which differ from the ground state's."}, "notes": ["The gradients are for atoms at rest. Vzz is the tensor's principal value of largest size. A coupling is the size of eQVzz/h, for the isotope's tabulated quadrupole moment Q (Stone, IAEA, INDC(NDS)-0833, 2021). A site's number counts its element's sites in the structure's order.", "Spin–orbit coupling is left out, which can move the gradients at and beside Pt. In our tests it moved some heavy elements' by next to nothing, and Bi's in Bi₂Se₃ by over half."], "caution": "Some of these results are doubtful; see the notes after them.", "structure": {"cell": {"a": 4.201, "c": 10.578}, "sites": [["Y", "2g", 0, 0.5, 0.2604], ["Pt", "1a", 0, 0, 0], ["Pt", "2g", 0, 0.5, 0.6337], ["Ag", "1b", 0.5, 0.5, 0], ["Ga", "1c", 0.5, 0.5, 0.5], ["Ga", "1d", 0, 0, 0.5], ["Ga", "2g", 0, 0.5, 0.863]], "relaxed_in": "r²SCAN", "starting_structure": "a calculated one from the Alexandria database"}, "values": {"sites": {"Y": {"Vzz_1e21_V_per_m2": 5.22, "asymmetry": 0.12}, "Pt1": {"Vzz_1e21_V_per_m2": -6.39, "asymmetry": 0.0, "Vzz_axis": "along c"}, "Pt2": {"Vzz_1e21_V_per_m2": -2.03, "asymmetry": 0.85, "Vzz_axis": "at right angles to c"}, "Ag": {"Vzz_1e21_V_per_m2": 4.96, "asymmetry": 0.0}, "Ga1": {"Vzz_1e21_V_per_m2": -2.5, "asymmetry": 0.0, "isotope": "69Ga", "quadrupole_coupling_size_MHz": 10.3, "highest_NQR_line_MHz": 5.17}, "Ga2": {"Vzz_1e21_V_per_m2": -2.63, "asymmetry": 0.0, "isotope": "69Ga", "quadrupole_coupling_size_MHz": 10.9, "highest_NQR_line_MHz": 5.43}, "Ga3": {"Vzz_1e21_V_per_m2": 4.96, "asymmetry": 0.8, "isotope": "69Ga", "quadrupole_coupling_size_MHz": 20.5, "highest_NQR_line_MHz": 11.3}}}, "ground_state": {"method": "r²SCAN", "program": "dft", "energy_above_hull_meV_per_atom": 45, "magnetic_order": "none"}, "notes_on_the_results": {"notes": ["At Pt2, a coarser mesh of k-points changes the gradient by 12%.", "By Löwdin's projections in the DFT code, Pt1's d orbitals hold 9.05 electrons, and dxy + dx²−y² − (dxz + dyz)/2 − dz² is −0.02, with z along the axis of Vzz; Pt2's d orbitals hold 8.99 electrons, and dxy + dx²−y² − (dxz + dyz)/2 − dz² is +0.01, with z along the axis of Vzz. These counts move charge from anions to cations, so they compare only between sites with like neighbours, and to about 0.03 electron. A positive imbalance makes Vzz more positive, but uneven p orbitals, which aren't counted, often outweigh it.", "The gradient at Pt1 and Pt2 is what is left of large parts that cancel.", "At Y, Ag, Ga1, Ga2 and Ga3, a coarser mesh of k-points may change the gradient by up to a quarter, or by 0.04 × 10²¹ V/m² where it is small.", "We haven't compared a gradient at Pt1 and Pt2 with measurement, so the known error doesn't cover it.", "Where the asymmetry is near 1, Vzz's sign and axis say little."]}, "run_times": {"this_property": ["r²SCAN single point with electric field gradients (10 atoms, 2,250 k-points): 3.8 min on 4 vCPUs (Intel Xeon).", "r²SCAN single point with electric field gradients on a coarser k-mesh as a check (10 atoms, 968 k-points): 56 s on 4 vCPUs (Intel Xeon).", "r²SCAN single point (10 atoms, 486 k-points): 41 s on 4 vCPUs (AMD EPYC).", "Together these used 21 vCPU-minutes."]}}